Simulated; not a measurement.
{"formula": "InTi4Se8", "space_group": "F-43m", "property": "magnetic ordering temperature, exchange couplings and magnons", "method": {"name": "r²SCAN fit to collinear orders' energies, with a classical Monte Carlo", "program": "The DFT code and UppASD 6.0.2", "known_error": "On insulators in our tests, it came within a quarter of the measured ordering temperature for 8 of 17, and was mostly too high."}, "notes": ["The Curie–Weiss temperature is much rougher than an ordering temperature, and can have the wrong sign where couplings compete.", "A coupling's neighbours are the number of such pairs that an atom of its first site has, on average.", "With the same couplings, quantum spins S would have mean-field and Curie–Weiss temperatures (S + 1)/S times as large as these classical ones.", "The remaining notes are on the crystal's structure and ground state.", "r²SCAN can choose the wrong magnetic order, or give one to a crystal that really has none."], "caution": "Some of these results are doubtful; see the notes after them.", "structure": {"cell": {"a": 10.669}, "sites": [["In", "4a", 0, 0, 0], ["Ti", "16e", 0.3904, 0.3904, 0.3904], ["Se", "16e", 0.1392, 0.1392, 0.1392], ["Se", "16e", 0.6249, 0.6249, 0.6249]], "relaxed_in": "r²SCAN", "starting_structure": "a calculated one from the Alexandria database"}, "values": {"neel_temperature_K": null, "mean_field_temperature_K": 283, "curie_weiss_temperature_K": 246, "model_keeps_the_order": true, "magnon_bandwidth_meV": 265, "fastest_magnon_speed_km_per_s": 10, "mean_spins_with_what_they_induce_μB": {"Ti": 0.7}, "chief_couplings": [{"pair": "Ti–Ti", "distance_Å": 3.31, "neighbours": 3, "spins": "parallel", "J_meV": 23.6}, {"pair": "Ti–Ti", "distance_Å": 4.24, "neighbours": 3, "spins": "67% opposed", "J_meV": -0.5}, {"pair": "Ti–Ti", "distance_Å": 6.55, "neighbours": 12, "spins": "67% opposed", "J_meV": -0.47}]}, "ground_state": {"method": "r²SCAN", "program": "dft", "energy_above_hull_meV_per_atom": 6, "magnetic_order": "antiferromagnetic"}, "notes_on_the_results": {"notes": ["Those differ slightly, which adds to the error of any difference between the runs, and can by itself fail a check.", "The couplings are from the energies of collinear orders, with the relaxed crystal held. 9 runs were made, in cells of up to 26 atoms, of which 2 are left out, for moments that changed their sizes or directions. The k-meshes have 32 to 64 points.", "They are fitted to E = −Σ J e·e over pairs of unit vectors, so a positive J favours parallel spins. There are 3 couplings, out to 6.6 Å, which take in those of longer bonds. The fit misses the energies by 0.02 meV per spin, where those energies span 49 meV per spin.", "All of one atom's couplings add up to: Ti +73.2 meV. In such a sum each counts as positive where it favours this order. In the model, parallel spins lie 4.8 meV per spin above this order, with the structure held.", "In the model this order is stable against every small turn, so no spiral, canting or other order lies lower.", "In a classical Monte Carlo (UppASD) it orders at 14 K, against 283 K in mean field. Its couplings of over a twentieth of the strongest join the spins only into small groups. The Monte Carlo's figure then rests on what little holds the order together, and on the shape of the sample that was simulated, so it isn't given as a value. Whether and where the real crystal orders would also depend on quantum fluctuations and on the anisotropy, which is left out.", "The magnons are from linear spin-wave theory without anisotropy. The long waves' speed in the slowest direction couldn't be settled. The highest magnons lie above this calculation's gap of about 0.21 eV, though the theory assumes that they lie far below the electrons' own excitations. So their bandwidth may be far too high.", "The remaining notes are on the crystal's structure and ground state.", "Calculated moments can open a gap as narrow as this crystal's in one that is really a metal, as r²SCAN's do in TaSe₂, though a real gap may also be wider."]}, "run_times": {"this_property": ["r²SCAN single point, 4 runs (spin-polarised): from 31 s (13 atoms, 4×4×4 k-mesh) to 96 s (26 atoms, 36 k-points) on 4 vCPUs (Intel Xeon), summing to 4.3 min.", "r²SCAN single point, 3 runs (26 atoms, spin-polarised): from 20 s (32 k-points) to 2.4 min (36 k-points) on 16 vCPUs (Intel Xeon), summing to 3.0 min.", "r²SCAN single point, 2 runs (26 atoms, 36 k-points, spin-polarised): 2.6 to 3.8 min each on 4 vCPUs (Intel Xeon).", "r²SCAN single point, 2 runs (26 atoms, 36 k-points, spin-polarised): 59 to 88 s each on 16 vCPUs (Intel Xeon).", "UppASD, classical Heisenberg Monte Carlo temperature scan with the model's ground state and spin waves (8 spins and 72 couplings per cell, supercells of some thousands of spins): 31 s on 16 vCPUs (AMD EPYC).", "Together these used 2.3 vCPU-hours."]}}